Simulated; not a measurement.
{"formula": "YCo9Si2", "space_group": "I4_1/amd", "property": "plasma frequency and Fermi velocity", "method": {"name": "r²SCAN", "program": "The DFT code and BoltzTraP2 26.3.1", "known_error": "In our tests on 28 metals, its plasma frequencies missed the measured ones by 13% in the median and were mostly too high, most of all in the magnets Fe and FeSn, at 1.7 and 2.6 times the measured."}, "notes": ["BoltzTraP2 interpolated the bands from 3272 irreducible k-points. The sums over the Fermi surface are at 300 K, without spin–orbit coupling. The plasma frequency is Drude's, unscreened. All electrons are taken to have one mean free path λ, which isn't calculated. Correlations that make electrons heavier are left out.", "These are the figures of the magnetic order that is given, and can change much with that order.", "The remaining notes are on the crystal's structure and ground state.", "r²SCAN puts the magnetic metals Cr, Fe and Co too low in energy beside many of their compounds, so one that has been made can seem unstable, most of all where that element is among its competing phases.", "r²SCAN can give a metal moments that are too large, or that the real one lacks, and can choose the wrong order."], "values": {"plasma_frequency_eV": 2.4, "rms_fermi_velocity_1e5_m_per_s": 1.97, "resistivity_times_mean_free_path_1e-16_ohm_m2": 22.8, "lowest_plasma_frequency_eV": 2.38, "highest_plasma_frequency_eV": 2.43, "resistivity_times_mean_free_path_along_best_axis_1e-16_ohm_m2": 22.5, "resistivity_times_mean_free_path_along_worst_axis_1e-16_ohm_m2": 23.3, "spin_polarisation_of_current_percent": 70}, "structure": {"origin_choice": 2, "cell": {"a": 9.53, "c": 6.457}, "sites": [["Y", "4a", 0, 0.75, 0.125], ["Co", "4b", 0, 0.25, 0.375], ["Co", "32i", 0.1217, 0.0419, 0.1905], ["Si", "8d", 0, 0, 0.5]], "relaxed_in": "r²SCAN", "starting_structure": "a calculated one from the Materials Project"}, "ground_state": {"method": "r²SCAN", "program": "dft", "energy_above_hull_meV_per_atom": 96, "magnetic_order": "ferromagnetic"}, "notes_on_the_results": {"notes": ["The plasma frequency is 2.38 eV in the ab plane and 2.43 along c, with a root mean square of 2.40.", "The resistivity times λ is 22.5 × 10⁻¹⁶ Ω m² in the ab plane and 23.3 along c, with a harmonic mean of 22.8.", "The mean plasma frequency is 2.21 eV for the majority spin and 0.93 eV for the minority spin, which add in squares. In these sums the two spins have 0.21 and 0.48 states per eV and atom, with root-mean-square velocities of 3.28 and 0.91 × 10⁵ m/s. With one relaxation time, the current's spin polarisation is 70%, in favour of the majority spin."]}, "run_times": {"this_property": ["r²SCAN single point with band energies, 38 runs (24 atoms, 320 k-points, spin-polarised): from 50 s (bands at 36 k-points) to 3.6 min (bands at 204 k-points) on 16 vCPUs, summing to 57 min.", "BoltzTraP2, band interpolation and Boltzmann transport, 5 runs (24 atoms, 31 bands): from 6 s (36 irreducible k-points) to 18 s (1,188 irreducible k-points) on 4 vCPUs, summing to 45 s.", "BoltzTraP2, band interpolation and Boltzmann transport (24 atoms, 31 bands, 3,272 irreducible k-points): 74 s on 32 vCPUs (Intel Xeon).", "Together these used 16 vCPU-hours."]}}